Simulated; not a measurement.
{"material": "amorphous Hf₀.₉Al₀.₁O₁.₆₇N₀.₁₉ on GaN", "family": "amorphous insulators on GaN and silicon carbide", "design": {"channel": "GaN", "host": "Hf", "guest": "Al", "share": 0.1, "nitrogen": 0.1}, "what": "one periodic stack of amorphous Hf₀.₉Al₀.₁O₁.₆₇N₀.₁₉ and GaN(0001), with two interfaces", "formula": "Al4Ga120Hf34H18N128O71", "method": "Quenched from the melt with the learned potential PET-MAD, and partly relaxed in r²SCAN with the channel's inner planes held. The barriers use this stack's line-up, HSE06 edges for the channel, and dielectric-dependent PBE0 edges for the vibrating glass. The channel is two mirrored halves, whose backs are capped with hydrogen and face each other across a gap.", "check_against_measurements": {"summary": "Barriers for holes were compared with 18 photoemission values from three groups, mostly of simple oxides on GaN. A change of insulator within one group's values was 0.63 eV off, against 1.03 eV for predicting no change, but among the metal oxides alone it was hardly better than predicting no change. Barriers for electrons failed the same check (1.6 eV off, no better than no change), and oxynitrides, the interface's own dipole and the other properties are unchecked.", "properties": {"barrier for holes": {"bar": "missed, with an error in a change of 0.63 eV, where 0.5 was allowed and predicting no change gives 1.03", "least_change_taken_as_resolved": "0.65 eV"}}, "failed": {"barrier for electrons": "an error in a change of 1.63 eV, against a bar of 0.50 and 1.60 for predicting no change"}}, "known_limit": "Against 12 measured cases on GaN and SiC, ten of this method's conduction edges were within about 0.8 eV, as often high as low. MgO's was about 3 eV too low, and that of an oxide of Al and Ti 1.5 eV too high. So a change in the barrier for electrons between insulators was no better than predicting none.", "caveats": ["By our own rule, a cell is partly crystallised if its cations' strongest Bragg peak is over half a perfect crystal's. Glassy ones have 0.15 to 0.4 of it, and some lie between.", "The hybrid's gaps of these glasses can miss those of real films by about 2 eV either way. Silica's is 9.9 eV against a measured 8.9 (Afanas'ev and Stesmans, 2000), and MgO's barriers on GaN are 2.3 eV for holes and 0.1 for electrons, against a measured 1.2 and 2.8 (Supardan and colleagues, 2019)."], "against_photoemission": "This very pair wasn't compared. In the check's HfO₂ on GaN, the barrier for holes is 0.31 eV above the median of 2 series of measurements (whose values span 1.3 eV). Nitrogen moves the valence edge, and this design may miss by another amount.", "quench_ps": 13.8, "partly_crystallised": false, "strongest_bragg_peak_of_the_cations": 0.316, "barriers_ev": {"electrons": 1.344, "holes": 1.018}, "r2scan_gap_at_one_k_point_ev": 1.969, "largest_force_left_ev_angstrom": 0.096, "structure_from_learned_potential": {"lattice_angstrom": [[9.567, 5.524, 0.0], [-9.567, 5.524, 0.0], [0.0, 0.0, 44.405]], "sites_fractional": [["Ga", 0.9976, 0.4981, 0.6298], ["Ga", 0.1607, 0.8287, 0.633], ["Ga", 0.9956, 0.9982, 0.6308], ["Ga", 0.1643, 0.3301, 0.6327], ["Ga", 0.3361, 0.6627, 0.6334], ["Ga", 0.3285, 0.1619, 0.6321], ["Ga", 0.4954, 0.491, 0.6324], ["Ga", 0.664, 0.8329, 0.6309], ["Ga", 0.4964, 0.9935, 0.6317], ["Ga", 0.6663, 0.3303, 0.6296], ["Ga", 0.8282, 0.6645, 0.6306], ["Ga", 0.83, 0.1606, 0.6321], ["N", 0.1688, 0.6644, 0.6185], ["N", 0.3295, 0.9956, 0.618], ["N", 0.1646, 0.1654, 0.6176], ["N", 0.3304, 0.495, 0.6179], ["N", 0.496, 0.8286, 0.6169], ["N", 0.4953, 0.3261, 0.6169], ["N", 0.6596, 0.6623, 0.618], ["N", 0.8303, 0.9972, 0.6162], ["N", 0.6638, 0.16, 0.6177], ["N", 0.8332, 0.4998, 0.616], ["N", 0.9969, 0.832, 0.6171], ["N", 0.9975, 0.33, 0.6179], ["Ga", 0.168, 0.667, 0.5739], ["Ga", 0.3328, 0.9996, 0.5738], ["Ga", 0.1668, 0.1669, 0.5735], ["Ga", 0.333, 0.4996, 0.5739], ["Ga", 0.4992, 0.8325, 0.5733], ["Ga", 0.4988, 0.3323, 0.5733], ["Ga", 0.6654, 0.666, 0.5736], ["Ga", 0.833, 0.9998, 0.5729], ["Ga", 0.6663, 0.1652, 0.5735], ["Ga", 0.8336, 0.5003, 0.5726], ["Ga", 0.0001, 0.8334, 0.5734], ["Ga", 0.9999, 0.3326, 0.5735], ["N", 0.0, 0.5, 0.559], ["N", 0.1667, 0.8333, 0.559], ["N", 0.0, 0.0, 0.559], ["N", 0.1667, 0.3333, 0.559], ["N", 0.3333, 0.6667, 0.559], ["N", 0.3333, 0.1667, 0.559], ["N", 0.5, 0.5, 0.559], ["N", 0.6667, 0.8333, 0.559], ["N", 0.5, 0.0, 0.559], ["N", 0.6667, 0.3333, 0.559], ["N", 0.8333, 0.6667, 0.559], ["N", 0.8333, 0.1667, 0.559], ["Ga", 0.0, 0.5, 0.5149], ["Ga", 0.1667, 0.8333, 0.5149], ["Ga", 0.0, 0.0, 0.5149], ["Ga", 0.1667, 0.3333, 0.5149], ["Ga", 0.3333, 0.6667, 0.5149], ["Ga", 0.3333, 0.1667, 0.5149], ["Ga", 0.5, 0.5, 0.5149], ["Ga", 0.6667, 0.8333, 0.5149], ["Ga", 0.5, 0.0, 0.5149], ["Ga", 0.6667, 0.3333, 0.5149], ["Ga", 0.8333, 0.6667, 0.5149], ["Ga", 0.8333, 0.1667, 0.5149], ["N", 0.1667, 0.6667, 0.5005], ["N", 0.3333, 1.0, 0.5005], ["N", 0.1667, 0.1667, 0.5005], ["N", 0.3333, 0.5, 0.5005], ["N", 0.5, 0.8333, 0.5005], ["N", 0.5, 0.3333, 0.5005], ["N", 0.6667, 0.6667, 0.5005], ["N", 0.8333, 1.0, 0.5005], ["N", 0.6667, 0.1667, 0.5005], ["N", 0.8333, 0.5, 0.5005], ["N", 0.0, 0.8333, 0.5005], ["N", 1.0, 0.3333, 0.5005], ["Ga", 0.1667, 0.6667, 0.4564], ["Ga", 0.3333, 1.0, 0.4564], ["Ga", 0.1667, 0.1667, 0.4564], ["Ga", 0.3333, 0.5, 0.4564], ["Ga", 0.5, 0.8333, 0.4564], ["Ga", 0.5, 0.3333, 0.4564], ["Ga", 0.6667, 0.6667, 0.4564], ["Ga", 0.8333, 1.0, 0.4564], ["Ga", 0.6667, 0.1667, 0.4564], ["Ga", 0.8333, 0.5, 0.4564], ["Ga", 0.0, 0.8333, 0.4564], ["Ga", 1.0, 0.3333, 0.4564], ["N", 0.0, 0.5, 0.442], ["N", 0.1667, 0.8333, 0.442], ["N", 0.0, 0.0, 0.442], ["N", 0.1667, 0.3333, 0.442], ["N", 0.3333, 0.6667, 0.442], ["N", 0.3333, 0.1667, 0.442], ["N", 0.5, 0.5, 0.442], ["N", 0.6667, 0.8333, 0.442], ["N", 0.5, 0.0, 0.442], ["N", 0.6667, 0.3333, 0.442], ["N", 0.8333, 0.6667, 0.442], ["N", 0.8333, 0.1667, 0.442], ["Ga", 0.0, 0.5, 0.3979], ["Ga", 0.1667, 0.8333, 0.3979], ["Ga", 0.0, 0.0, 0.3979], ["Ga", 0.1667, 0.3333, 0.3979], ["Ga", 0.3333, 0.6667, 0.3979], ["Ga", 0.3333, 0.1667, 0.3979], ["Ga", 0.5, 0.5, 0.3979], ["Ga", 0.6667, 0.8333, 0.3979], ["Ga", 0.5, 0.0, 0.3979], ["Ga", 0.6667, 0.3333, 0.3979], ["Ga", 0.8333, 0.6667, 0.3979], ["Ga", 0.8333, 0.1667, 0.3979], ["N", 0.1667, 0.6667, 0.3835], ["N", 0.3333, 1.0, 0.3835], ["N", 0.1667, 0.1667, 0.3835], ["N", 0.3333, 0.5, 0.3835], ["N", 0.5, 0.8333, 0.3835], ["N", 0.5, 0.3333, 0.3835], ["N", 0.6667, 0.6667, 0.3835], ["N", 0.8333, 1.0, 0.3835], ["N", 0.6667, 0.1667, 0.3835], ["N", 0.8333, 0.5, 0.3835], ["N", 0.0, 0.8333, 0.3835], ["N", 1.0, 0.3333, 0.3835], ["H", 0.3333, 1.0, 0.3605], ["H", 0.1667, 0.1667, 0.3605], ["H", 0.3333, 0.5, 0.3605], ["H", 0.5, 0.8333, 0.3605], ["H", 0.6667, 0.6667, 0.3605], ["H", 0.6667, 0.1667, 0.3605], ["H", 0.8333, 0.5, 0.3605], ["H", 0.0, 0.8333, 0.3605], ["H", 1.0, 0.3333, 0.3605], ["Ga", 0.001, 0.502, 0.9975], ["Ga", 0.1655, 0.8312, 0.0003], ["Ga", 0.0002, 0.9981, 0.9995], ["Ga", 0.1618, 0.3286, 0.9989], ["Ga", 0.3338, 0.6638, 0.9972], ["Ga", 0.3353, 0.1663, 0.0005], ["Ga", 0.5003, 0.4925, 0.0022], ["Ga", 0.6658, 0.8282, 0.9989], ["Ga", 0.4968, 0.9931, 0.0], ["Ga", 0.6678, 0.3291, 0.0038], ["Ga", 0.8292, 0.6611, 0.9996], ["Ga", 0.8312, 0.1627, 0.9996], ["N", 0.1701, 0.6666, 0.0139], ["N", 0.3331, 0.997, 0.0143], ["N", 0.1661, 0.1658, 0.0143], ["N", 0.331, 0.495, 0.0131], ["N", 0.499, 0.8285, 0.0136], ["N", 0.5004, 0.3286, 0.0161], ["N", 0.6652, 0.663, 0.015], ["N", 0.832, 0.9963, 0.0133], ["N", 0.6643, 0.1585, 0.0148], ["N", 0.8351, 0.4977, 0.0151], ["N", 0.9969, 0.8302, 0.0139], ["N", 0.9964, 0.3318, 0.0134], ["Ga", 0.1674, 0.6665, 0.0578], ["Ga", 0.3334, 0.9994, 0.0584], ["Ga", 0.1665, 0.167, 0.0582], ["Ga", 0.3325, 0.4996, 0.0578], ["Ga", 0.4996, 0.8321, 0.0579], ["Ga", 0.4997, 0.3326, 0.0595], ["Ga", 0.6672, 0.6667, 0.0586], ["Ga", 0.8331, 0.9993, 0.0579], ["Ga", 0.6665, 0.1648, 0.0588], ["Ga", 0.8349, 0.5006, 0.0586], ["Ga", 0.9996, 0.833, 0.0581], ["Ga", 0.9995, 0.3337, 0.0578], ["N", 0.0, 0.5, 0.0729], ["N", 0.1667, 0.8333, 0.0729], ["N", 0.0, 0.0, 0.0729], ["N", 0.1667, 0.3333, 0.0729], ["N", 0.3333, 0.6667, 0.0729], ["N", 0.3333, 0.1667, 0.0729], ["N", 0.5, 0.5, 0.0729], ["N", 0.6667, 0.8333, 0.0729], ["N", 0.5, 0.0, 0.0729], ["N", 0.6667, 0.3333, 0.0729], ["N", 0.8333, 0.6667, 0.0729], ["N", 0.8333, 0.1667, 0.0729], ["Ga", 0.0, 0.5, 0.117], ["Ga", 0.1667, 0.8333, 0.117], ["Ga", 0.0, 0.0, 0.117], ["Ga", 0.1667, 0.3333, 0.117], ["Ga", 0.3333, 0.6667, 0.117], ["Ga", 0.3333, 0.1667, 0.117], ["Ga", 0.5, 0.5, 0.117], ["Ga", 0.6667, 0.8333, 0.117], ["Ga", 0.5, 0.0, 0.117], ["Ga", 0.6667, 0.3333, 0.117], ["Ga", 0.8333, 0.6667, 0.117], ["Ga", 0.8333, 0.1667, 0.117], ["N", 0.1667, 0.6667, 0.1314], ["N", 0.3333, 1.0, 0.1314], ["N", 0.1667, 0.1667, 0.1314], ["N", 0.3333, 0.5, 0.1314], ["N", 0.5, 0.8333, 0.1314], ["N", 0.5, 0.3333, 0.1314], ["N", 0.6667, 0.6667, 0.1314], ["N", 0.8333, 1.0, 0.1314], ["N", 0.6667, 0.1667, 0.1314], ["N", 0.8333, 0.5, 0.1314], ["N", 0.0, 0.8333, 0.1314], ["N", 1.0, 0.3333, 0.1314], ["Ga", 0.1667, 0.6667, 0.1755], ["Ga", 0.3333, 1.0, 0.1755], ["Ga", 0.1667, 0.1667, 0.1755], ["Ga", 0.3333, 0.5, 0.1755], ["Ga", 0.5, 0.8333, 0.1755], ["Ga", 0.5, 0.3333, 0.1755], ["Ga", 0.6667, 0.6667, 0.1755], ["Ga", 0.8333, 1.0, 0.1755], ["Ga", 0.6667, 0.1667, 0.1755], ["Ga", 0.8333, 0.5, 0.1755], ["Ga", 0.0, 0.8333, 0.1755], ["Ga", 1.0, 0.3333, 0.1755], ["N", 0.0, 0.5, 0.1899], ["N", 0.1667, 0.8333, 0.1899], ["N", 0.0, 0.0, 0.1899], ["N", 0.1667, 0.3333, 0.1899], ["N", 0.3333, 0.6667, 0.1899], ["N", 0.3333, 0.1667, 0.1899], ["N", 0.5, 0.5, 0.1899], ["N", 0.6667, 0.8333, 0.1899], ["N", 0.5, 0.0, 0.1899], ["N", 0.6667, 0.3333, 0.1899], ["N", 0.8333, 0.6667, 0.1899], ["N", 0.8333, 0.1667, 0.1899], ["Ga", 0.0, 0.5, 0.234], ["Ga", 0.1667, 0.8333, 0.234], ["Ga", 0.0, 0.0, 0.234], ["Ga", 0.1667, 0.3333, 0.234], ["Ga", 0.3333, 0.6667, 0.234], ["Ga", 0.3333, 0.1667, 0.234], ["Ga", 0.5, 0.5, 0.234], ["Ga", 0.6667, 0.8333, 0.234], ["Ga", 0.5, 0.0, 0.234], ["Ga", 0.6667, 0.3333, 0.234], ["Ga", 0.8333, 0.6667, 0.234], ["Ga", 0.8333, 0.1667, 0.234], ["N", 0.1667, 0.6667, 0.2484], ["N", 0.3333, 1.0, 0.2484], ["N", 0.1667, 0.1667, 0.2484], ["N", 0.3333, 0.5, 0.2484], ["N", 0.5, 0.8333, 0.2484], ["N", 0.5, 0.3333, 0.2484], ["N", 0.6667, 0.6667, 0.2484], ["N", 0.8333, 1.0, 0.2484], ["N", 0.6667, 0.1667, 0.2484], ["N", 0.8333, 0.5, 0.2484], ["N", 0.0, 0.8333, 0.2484], ["N", 1.0, 0.3333, 0.2484], ["H", 0.3333, 1.0, 0.2713], ["H", 0.1667, 0.1667, 0.2713], ["H", 0.3333, 0.5, 0.2713], ["H", 0.5, 0.8333, 0.2713], ["H", 0.6667, 0.6667, 0.2713], ["H", 0.6667, 0.1667, 0.2713], ["H", 0.8333, 0.5, 0.2713], ["H", 0.0, 0.8333, 0.2713], ["H", 1.0, 0.3333, 0.2713], ["O", 0.8325, 0.7008, 0.7667], ["Hf", 0.7741, 0.1938, 0.8148], ["O", 0.1761, 0.6512, 0.8367], ["O", 0.2559, 0.296, 0.7275], ["O", 0.6892, 0.4726, 0.8485], ["N", 0.1307, 0.1414, 0.9049], ["O", 0.8479, 0.1666, 0.674], ["Hf", 0.9814, 0.1557, 0.9309], ["O", 0.9871, 0.1738, 0.7241], ["Hf", 0.9787, 0.3339, 0.6983], ["N", 0.1419, 0.8155, 0.6755], ["N", 0.8189, 0.6323, 0.9574], ["Hf", 0.198, 0.0318, 0.9332], ["O", 0.664, 0.0269, 0.7226], ["N", 0.3485, 0.6594, 0.9538], ["N", 0.7711, 0.7848, 0.8558], ["O", 0.3218, 0.9682, 0.9084], ["Hf", 0.5159, 0.6361, 0.937], ["O", 0.1511, 0.4652, 0.7267], ["Hf", 0.5835, 0.3323, 0.8156], ["Hf", 0.2851, 0.297, 0.8747], ["O", 0.0565, 0.8729, 0.8414], ["O", 0.8506, 0.3246, 0.7311], ["Al", 0.6408, 0.5878, 0.8652], ["O", 0.6384, 0.2089, 0.846], ["Hf", 0.9935, 0.961, 0.8769], ["O", 0.4062, 0.6537, 0.7326], ["O", 0.1283, 0.1281, 0.8485], ["Hf", 0.8291, 0.3563, 0.8841], ["O", 0.1563, 0.8478, 0.958], ["O", 0.4888, 0.6496, 0.7889], ["Hf", 0.0816, 0.4603, 0.8164], ["O", 0.3776, 0.8106, 0.7856], ["O", 0.7902, 0.5233, 0.7244], ["O", 0.9605, 0.9345, 0.7241], ["O", 0.3538, 0.9916, 0.8386], ["O", 0.2944, 0.1291, 0.6744], ["O", 0.5665, 0.473, 0.7898], ["O", 0.9104, 0.3567, 0.8426], ["O", 0.4149, 0.2358, 0.8896], ["Hf", 0.606, 0.4051, 0.7024], ["Hf", 0.6632, 0.1826, 0.7466], ["Hf", 0.9925, 0.6818, 0.9347], ["O", 0.6595, 0.23, 0.908], ["O", 0.6166, 0.5665, 0.9053], ["O", 0.6726, 0.8045, 0.7254], ["Hf", 0.8658, 0.7928, 0.8138], ["O", 0.0571, 0.5461, 0.7772], ["Al", 0.117, 0.7663, 0.8242], ["O", 0.6526, 0.7988, 0.9577], ["O", 0.2901, 0.4589, 0.9008], ["O", 0.229, 0.6707, 0.9012], ["O", 0.9725, 0.3308, 0.9058], ["O", 0.4741, 0.4511, 0.6735], ["Hf", 0.6669, 0.8924, 0.8732], ["Hf", 0.8202, 0.985, 0.7031], ["O", 0.1992, 0.8881, 0.7917], ["O", 0.3451, 0.842, 0.7253], ["Hf", 0.2199, 0.0873, 0.8133], ["Hf", 0.3109, 0.9646, 0.6961], ["O", 0.6633, 0.3063, 0.962], ["Hf", 0.8723, 0.5297, 0.7674], ["O", 0.5361, 0.2211, 0.7238], ["O", 0.1631, 0.334, 0.6755], ["O", 0.208, 0.4203, 0.8414], ["O", 0.4996, 0.7374, 0.8998], ["O", 0.9429, 0.6548, 0.8086], ["O", 0.0182, 0.967, 0.7909], ["Al", 0.6599, 0.1596, 0.9449], ["O", 0.9925, 0.4979, 0.6733], ["Hf", 0.1177, 0.2994, 0.7602], ["O", 0.3357, 0.1653, 0.9598], ["Hf", 0.5071, 0.826, 0.7033], ["O", 0.9844, 0.0226, 0.6717], ["N", 0.4636, 0.5363, 0.8513], ["O", 0.2163, 0.018, 0.7301], ["O", 0.9617, 0.2603, 0.7919], ["N", 0.7364, 0.3322, 0.7861], ["O", 0.4828, 0.793, 0.8446], ["Hf", 0.674, 0.4655, 0.9358], ["O", 0.0183, 0.0254, 0.9577], ["O", 0.7341, 0.8379, 0.7898], ["O", 0.0307, 0.8517, 0.9064], ["O", 0.2359, 0.4851, 0.7832], ["O", 0.8097, 0.1496, 0.9563], ["Hf", 0.628, 0.6599, 0.7577], ["O", 0.2231, 0.2452, 0.788], ["Hf", 0.5686, 0.8484, 0.8044], ["Hf", 0.2474, 0.6659, 0.7537], ["O", 0.6688, 0.8731, 0.6715], ["O", 0.4221, 0.1453, 0.791], ["O", 0.4668, 0.9585, 0.6732], ["O", 0.5214, 0.5041, 0.7281], ["O", 0.5181, 0.4781, 0.96], ["Hf", 0.467, 0.0951, 0.8763], ["O", 0.1268, 0.3246, 0.9565], ["O", 0.6743, 0.3438, 0.6696], ["O", 0.5491, 0.9756, 0.8931], ["O", 0.8479, 0.011, 0.8966], ["N", 0.0322, 0.5416, 0.956], ["Hf", 0.3958, 0.8419, 0.9234], ["O", 0.7271, 0.0105, 0.8349], ["O", 0.8499, 0.5221, 0.905], ["O", 0.3818, 0.2795, 0.8324], ["O", 0.5998, 0.0442, 0.7876], ["O", 0.8227, 0.6581, 0.6718], ["Al", 0.3926, 0.976, 0.798], ["Hf", 0.05, 0.8754, 0.7547], ["Hf", 0.3464, 0.4825, 0.7036], ["O", 0.5122, 0.9975, 0.9565], ["Hf", 0.3842, 0.4541, 0.8092], ["O", 0.3768, 0.6546, 0.6748], ["Hf", 0.1408, 0.1208, 0.7029], ["Hf", 0.9674, 0.6479, 0.6941], ["O", 0.0576, 0.7031, 0.7378], ["Hf", 0.1611, 0.5009, 0.9322], ["Hf", 0.3347, 0.6113, 0.8667]]}, "structure_after_r2scan": {"lattice_angstrom": [[9.567, 5.524, 0.0], [-9.567, 5.524, 0.0], [0.0, 0.0, 44.405]], "sites_fractional": [["Ga", 0.9996, 0.502, 0.6302], ["Ga", 0.1626, 0.8323, 0.6331], ["Ga", 0.9978, 0.0021, 0.6311], ["Ga", 0.1665, 0.3335, 0.6329], ["Ga", 0.3387, 0.6664, 0.6335], ["Ga", 0.3308, 0.1656, 0.6319], ["Ga", 0.4972, 0.4944, 0.6323], ["Ga", 0.6665, 0.8371, 0.6313], ["Ga", 0.4988, 0.9972, 0.6315], ["Ga", 0.6679, 0.3333, 0.6301], ["Ga", 0.8295, 0.667, 0.631], ["Ga", 0.8322, 0.1644, 0.6326], ["N", 0.1708, 0.6676, 0.6186], ["N", 0.3314, 0.999, 0.6179], ["N", 0.1665, 0.1687, 0.6176], ["N", 0.3323, 0.4982, 0.618], ["N", 0.4985, 0.8321, 0.617], ["N", 0.4976, 0.3298, 0.617], ["N", 0.6616, 0.6659, 0.6183], ["N", 0.8325, 0.0011, 0.6164], ["N", 0.6662, 0.1636, 0.6178], ["N", 0.8348, 0.5027, 0.6162], ["N", 0.9978, 0.8348, 0.6174], ["N", 0.9996, 0.3337, 0.6182], ["Ga", 0.1682, 0.6674, 0.574], ["Ga", 0.333, 0.9999, 0.5738], ["Ga", 0.1669, 0.1673, 0.5736], ["Ga", 0.3331, 0.4999, 0.5739], ["Ga", 0.4995, 0.8329, 0.5734], ["Ga", 0.4992, 0.3327, 0.5733], ["Ga", 0.6657, 0.6665, 0.5738], ["Ga", 0.8332, 0.0003, 0.5731], ["Ga", 0.6667, 0.1658, 0.5736], ["Ga", 0.8337, 0.5006, 0.5728], ["Ga", 1.0, 0.8337, 0.5736], ["Ga", 0.0001, 0.333, 0.5737], ["N", 0.0, 0.5, 0.559], ["N", 0.1667, 0.8333, 0.559], ["N", 0.0, 0.0, 0.559], ["N", 0.1667, 0.3333, 0.559], ["N", 0.3333, 0.6667, 0.559], ["N", 0.3333, 0.1667, 0.559], ["N", 0.5, 0.5, 0.559], ["N", 0.6667, 0.8333, 0.559], ["N", 0.5, 0.0, 0.559], ["N", 0.6667, 0.3333, 0.559], ["N", 0.8333, 0.6667, 0.559], ["N", 0.8333, 0.1667, 0.559], ["Ga", 0.0, 0.5, 0.5149], ["Ga", 0.1667, 0.8333, 0.5149], ["Ga", 0.0, 0.0, 0.5149], ["Ga", 0.1667, 0.3333, 0.5149], ["Ga", 0.3333, 0.6667, 0.5149], ["Ga", 0.3333, 0.1667, 0.5149], ["Ga", 0.5, 0.5, 0.5149], ["Ga", 0.6667, 0.8333, 0.5149], ["Ga", 0.5, 0.0, 0.5149], ["Ga", 0.6667, 0.3333, 0.5149], ["Ga", 0.8333, 0.6667, 0.5149], ["Ga", 0.8333, 0.1667, 0.5149], ["N", 0.1667, 0.6667, 0.5005], ["N", 0.3333, 1.0, 0.5005], ["N", 0.1667, 0.1667, 0.5005], ["N", 0.3333, 0.5, 0.5005], ["N", 0.5, 0.8333, 0.5005], ["N", 0.5, 0.3333, 0.5005], ["N", 0.6667, 0.6667, 0.5005], ["N", 0.8333, 1.0, 0.5005], ["N", 0.6667, 0.1667, 0.5005], ["N", 0.8333, 0.5, 0.5005], ["N", 0.0, 0.8333, 0.5005], ["N", 1.0, 0.3333, 0.5005], ["Ga", 0.1667, 0.6667, 0.4564], ["Ga", 0.3333, 1.0, 0.4564], ["Ga", 0.1667, 0.1667, 0.4564], ["Ga", 0.3333, 0.5, 0.4564], ["Ga", 0.5, 0.8333, 0.4564], ["Ga", 0.5, 0.3333, 0.4564], ["Ga", 0.6667, 0.6667, 0.4564], ["Ga", 0.8333, 1.0, 0.4564], ["Ga", 0.6667, 0.1667, 0.4564], ["Ga", 0.8333, 0.5, 0.4564], ["Ga", 0.0, 0.8333, 0.4564], ["Ga", 1.0, 0.3333, 0.4564], ["N", 0.0, 0.5, 0.442], ["N", 0.1667, 0.8333, 0.442], ["N", 0.0, 0.0, 0.442], ["N", 0.1667, 0.3333, 0.442], ["N", 0.3333, 0.6667, 0.442], ["N", 0.3333, 0.1667, 0.442], ["N", 0.5, 0.5, 0.442], ["N", 0.6667, 0.8333, 0.442], ["N", 0.5, 0.0, 0.442], ["N", 0.6667, 0.3333, 0.442], ["N", 0.8333, 0.6667, 0.442], ["N", 0.8333, 0.1667, 0.442], ["Ga", 0.0, 0.5, 0.3979], ["Ga", 0.1667, 0.8333, 0.3979], ["Ga", 0.0, 0.0, 0.3979], ["Ga", 0.1667, 0.3333, 0.3979], ["Ga", 0.3333, 0.6667, 0.3979], ["Ga", 0.3333, 0.1667, 0.3979], ["Ga", 0.5, 0.5, 0.3979], ["Ga", 0.6667, 0.8333, 0.3979], ["Ga", 0.5, 0.0, 0.3979], ["Ga", 0.6667, 0.3333, 0.3979], ["Ga", 0.8333, 0.6667, 0.3979], ["Ga", 0.8333, 0.1667, 0.3979], ["N", 0.1667, 0.6667, 0.3835], ["N", 0.3333, 1.0, 0.3835], ["N", 0.1667, 0.1667, 0.3835], ["N", 0.3333, 0.5, 0.3835], ["N", 0.5, 0.8333, 0.3835], ["N", 0.5, 0.3333, 0.3835], ["N", 0.6667, 0.6667, 0.3835], ["N", 0.8333, 1.0, 0.3835], ["N", 0.6667, 0.1667, 0.3835], ["N", 0.8333, 0.5, 0.3835], ["N", 0.0, 0.8333, 0.3835], ["N", 1.0, 0.3333, 0.3835], ["H", 0.3333, 1.0, 0.3605], ["H", 0.1667, 0.1667, 0.3605], ["H", 0.3333, 0.5, 0.3605], ["H", 0.5, 0.8333, 0.3605], ["H", 0.6667, 0.6667, 0.3605], ["H", 0.6667, 0.1667, 0.3605], ["H", 0.8333, 0.5, 0.3605], ["H", 0.0, 0.8333, 0.3605], ["H", 1.0, 0.3333, 0.3605], ["Ga", 0.0035, 0.5068, 0.9974], ["Ga", 0.1675, 0.8354, 0.0003], ["Ga", 0.002, 0.0027, 0.9994], ["Ga", 0.1645, 0.3335, 0.9989], ["Ga", 0.3367, 0.669, 0.9973], ["Ga", 0.3365, 0.1697, 0.0012], ["Ga", 0.5024, 0.4963, 0.0016], ["Ga", 0.6676, 0.8315, 0.999], ["Ga", 0.4996, 0.9982, 0.0004], ["Ga", 0.6695, 0.3337, 0.0042], ["Ga", 0.831, 0.6641, 0.9993], ["Ga", 0.833, 0.1669, 0.9998], ["N", 0.1724, 0.671, 0.014], ["N", 0.3351, 0.0006, 0.0145], ["N", 0.1676, 0.1699, 0.0144], ["N", 0.3338, 0.4992, 0.013], ["N", 0.5019, 0.8335, 0.0139], ["N", 0.5019, 0.3329, 0.0163], ["N", 0.6669, 0.6661, 0.0149], ["N", 0.8337, 0.0002, 0.0133], ["N", 0.6665, 0.1631, 0.0151], ["N", 0.8374, 0.5016, 0.0152], ["N", 0.9987, 0.8343, 0.0137], ["N", 0.9987, 0.3357, 0.0134], ["Ga", 0.1677, 0.6671, 0.0578], ["Ga", 0.3335, 0.9996, 0.0584], ["Ga", 0.1665, 0.1674, 0.0582], ["Ga", 0.3329, 0.5001, 0.0577], ["Ga", 0.4998, 0.8327, 0.0579], ["Ga", 0.4998, 0.3333, 0.0595], ["Ga", 0.6673, 0.6669, 0.0584], ["Ga", 0.8333, 0.9997, 0.0578], ["Ga", 0.6667, 0.1653, 0.0589], ["Ga", 0.8354, 0.5013, 0.0586], ["Ga", 0.9996, 0.8334, 0.058], ["Ga", 0.9998, 0.3343, 0.0577], ["N", 0.0, 0.5, 0.0729], ["N", 0.1667, 0.8333, 0.0729], ["N", 0.0, 0.0, 0.0729], ["N", 0.1667, 0.3333, 0.0729], ["N", 0.3333, 0.6667, 0.0729], ["N", 0.3333, 0.1667, 0.0729], ["N", 0.5, 0.5, 0.0729], ["N", 0.6667, 0.8333, 0.0729], ["N", 0.5, 0.0, 0.0729], ["N", 0.6667, 0.3333, 0.0729], ["N", 0.8333, 0.6667, 0.0729], ["N", 0.8333, 0.1667, 0.0729], ["Ga", 0.0, 0.5, 0.117], ["Ga", 0.1667, 0.8333, 0.117], ["Ga", 0.0, 0.0, 0.117], ["Ga", 0.1667, 0.3333, 0.117], ["Ga", 0.3333, 0.6667, 0.117], ["Ga", 0.3333, 0.1667, 0.117], ["Ga", 0.5, 0.5, 0.117], ["Ga", 0.6667, 0.8333, 0.117], ["Ga", 0.5, 0.0, 0.117], ["Ga", 0.6667, 0.3333, 0.117], ["Ga", 0.8333, 0.6667, 0.117], ["Ga", 0.8333, 0.1667, 0.117], ["N", 0.1667, 0.6667, 0.1314], ["N", 0.3333, 1.0, 0.1314], ["N", 0.1667, 0.1667, 0.1314], ["N", 0.3333, 0.5, 0.1314], ["N", 0.5, 0.8333, 0.1314], ["N", 0.5, 0.3333, 0.1314], ["N", 0.6667, 0.6667, 0.1314], ["N", 0.8333, 1.0, 0.1314], ["N", 0.6667, 0.1667, 0.1314], ["N", 0.8333, 0.5, 0.1314], ["N", 0.0, 0.8333, 0.1314], ["N", 1.0, 0.3333, 0.1314], ["Ga", 0.1667, 0.6667, 0.1755], ["Ga", 0.3333, 1.0, 0.1755], ["Ga", 0.1667, 0.1667, 0.1755], ["Ga", 0.3333, 0.5, 0.1755], ["Ga", 0.5, 0.8333, 0.1755], ["Ga", 0.5, 0.3333, 0.1755], ["Ga", 0.6667, 0.6667, 0.1755], ["Ga", 0.8333, 1.0, 0.1755], ["Ga", 0.6667, 0.1667, 0.1755], ["Ga", 0.8333, 0.5, 0.1755], ["Ga", 0.0, 0.8333, 0.1755], ["Ga", 1.0, 0.3333, 0.1755], ["N", 0.0, 0.5, 0.1899], ["N", 0.1667, 0.8333, 0.1899], ["N", 0.0, 0.0, 0.1899], ["N", 0.1667, 0.3333, 0.1899], ["N", 0.3333, 0.6667, 0.1899], ["N", 0.3333, 0.1667, 0.1899], ["N", 0.5, 0.5, 0.1899], ["N", 0.6667, 0.8333, 0.1899], ["N", 0.5, 0.0, 0.1899], ["N", 0.6667, 0.3333, 0.1899], ["N", 0.8333, 0.6667, 0.1899], ["N", 0.8333, 0.1667, 0.1899], ["Ga", 0.0, 0.5, 0.234], ["Ga", 0.1667, 0.8333, 0.234], ["Ga", 0.0, 0.0, 0.234], ["Ga", 0.1667, 0.3333, 0.234], ["Ga", 0.3333, 0.6667, 0.234], ["Ga", 0.3333, 0.1667, 0.234], ["Ga", 0.5, 0.5, 0.234], ["Ga", 0.6667, 0.8333, 0.234], ["Ga", 0.5, 0.0, 0.234], ["Ga", 0.6667, 0.3333, 0.234], ["Ga", 0.8333, 0.6667, 0.234], ["Ga", 0.8333, 0.1667, 0.234], ["N", 0.1667, 0.6667, 0.2484], ["N", 0.3333, 1.0, 0.2484], ["N", 0.1667, 0.1667, 0.2484], ["N", 0.3333, 0.5, 0.2484], ["N", 0.5, 0.8333, 0.2484], ["N", 0.5, 0.3333, 0.2484], ["N", 0.6667, 0.6667, 0.2484], ["N", 0.8333, 1.0, 0.2484], ["N", 0.6667, 0.1667, 0.2484], ["N", 0.8333, 0.5, 0.2484], ["N", 0.0, 0.8333, 0.2484], ["N", 1.0, 0.3333, 0.2484], ["H", 0.3333, 1.0, 0.2713], ["H", 0.1667, 0.1667, 0.2713], ["H", 0.3333, 0.5, 0.2713], ["H", 0.5, 0.8333, 0.2713], ["H", 0.6667, 0.6667, 0.2713], ["H", 0.6667, 0.1667, 0.2713], ["H", 0.8333, 0.5, 0.2713], ["H", 0.0, 0.8333, 0.2713], ["H", 1.0, 0.3333, 0.2713], ["O", 0.843, 0.7166, 0.767], ["Hf", 0.7865, 0.2108, 0.8152], ["O", 0.1864, 0.668, 0.8372], ["O", 0.2635, 0.3084, 0.7278], ["O", 0.7003, 0.4913, 0.8483], ["N", 0.1378, 0.1545, 0.9053], ["O", 0.8538, 0.1769, 0.6743], ["Hf", 0.9863, 0.1678, 0.9308], ["O", 0.9942, 0.1853, 0.7245], ["Hf", 0.9859, 0.344, 0.6984], ["N", 0.146, 0.8249, 0.6757], ["N", 0.8208, 0.635, 0.9573], ["Hf", 0.2017, 0.0409, 0.9332], ["O", 0.6698, 0.0394, 0.7225], ["N", 0.3536, 0.6687, 0.9541], ["N", 0.7827, 0.8031, 0.8566], ["O", 0.3299, 0.9824, 0.9087], ["Hf", 0.5198, 0.6433, 0.9363], ["O", 0.1582, 0.4777, 0.7267], ["Hf", 0.5932, 0.3491, 0.8158], ["Hf", 0.2922, 0.3111, 0.8752], ["O", 0.0665, 0.8894, 0.8418], ["O", 0.861, 0.3367, 0.7317], ["Al", 0.6515, 0.6056, 0.8651], ["O", 0.653, 0.229, 0.8476], ["Hf", 0.0007, 0.9749, 0.8769], ["O", 0.4133, 0.6659, 0.7323], ["O", 0.1382, 0.1441, 0.8488], ["Hf", 0.8329, 0.3686, 0.8834], ["O", 0.1593, 0.8564, 0.9583], ["O", 0.4975, 0.6664, 0.7882], ["Hf", 0.0933, 0.4776, 0.8167], ["O", 0.3861, 0.8262, 0.7857], ["O", 0.799, 0.5356, 0.7253], ["O", 0.9696, 0.9477, 0.7242], ["O", 0.3667, 0.0068, 0.8392], ["O", 0.3002, 0.1386, 0.6742], ["O", 0.5786, 0.4912, 0.7903], ["O", 0.9233, 0.3735, 0.8428], ["O", 0.4239, 0.2524, 0.89], ["Hf", 0.6172, 0.4215, 0.7024], ["Hf", 0.6723, 0.1969, 0.7468], ["Hf", 0.9951, 0.6903, 0.9345], ["O", 0.6646, 0.2516, 0.9092], ["O", 0.6226, 0.5778, 0.9049], ["O", 0.6799, 0.8187, 0.7261], ["Hf", 0.8768, 0.8088, 0.8139], ["O", 0.0679, 0.5625, 0.7776], ["Al", 0.1287, 0.7844, 0.8246], ["O", 0.655, 0.8029, 0.958], ["O", 0.301, 0.4754, 0.9011], ["O", 0.2352, 0.6843, 0.9017], ["O", 0.9744, 0.3404, 0.9059], ["O", 0.48, 0.4605, 0.6736], ["Hf", 0.6765, 0.9098, 0.8735], ["Hf", 0.8277, 0.9962, 0.7035], ["O", 0.21, 0.9066, 0.7923], ["O", 0.3526, 0.8551, 0.7254], ["Hf", 0.2299, 0.1065, 0.8131], ["Hf", 0.3162, 0.9744, 0.6958], ["O", 0.6644, 0.3139, 0.9628], ["Hf", 0.8827, 0.5447, 0.768], ["O", 0.5483, 0.2407, 0.7249], ["O", 0.1686, 0.3409, 0.6758], ["O", 0.22, 0.4382, 0.8416], ["O", 0.5076, 0.7546, 0.9002], ["O", 0.9553, 0.6722, 0.8088], ["O", 0.0279, 0.9828, 0.7908], ["Al", 0.6634, 0.1698, 0.9449], ["O", 0.9976, 0.5076, 0.6737], ["Hf", 0.1257, 0.3146, 0.7604], ["O", 0.3371, 0.1704, 0.9606], ["Hf", 0.5144, 0.8379, 0.7034], ["O", 0.99, 0.0321, 0.6718], ["N", 0.4758, 0.5583, 0.8509], ["O", 0.2255, 0.0316, 0.7298], ["O", 0.9722, 0.2761, 0.7924], ["N", 0.7468, 0.3473, 0.7867], ["O", 0.4921, 0.812, 0.8449], ["Hf", 0.676, 0.469, 0.9346], ["O", 0.0206, 0.0361, 0.9579], ["O", 0.743, 0.8515, 0.7907], ["O", 0.0346, 0.8645, 0.9067], ["O", 0.245, 0.5001, 0.7833], ["O", 0.8128, 0.1594, 0.9566], ["Hf", 0.6382, 0.6734, 0.758], ["O", 0.2327, 0.2622, 0.7882], ["Hf", 0.5779, 0.8643, 0.8045], ["Hf", 0.257, 0.68, 0.7537], ["O", 0.6752, 0.882, 0.6718], ["O", 0.4327, 0.162, 0.792], ["O", 0.4719, 0.9682, 0.6731], ["O", 0.5302, 0.5183, 0.7282], ["O", 0.5222, 0.485, 0.9594], ["Hf", 0.4754, 0.1101, 0.8771], ["O", 0.133, 0.3374, 0.9568], ["O", 0.6758, 0.3465, 0.6701], ["O", 0.562, 0.9965, 0.8947], ["O", 0.855, 0.0254, 0.8972], ["N", 0.0371, 0.5514, 0.9562], ["Hf", 0.4029, 0.8541, 0.9236], ["O", 0.737, 0.0276, 0.8354], ["O", 0.8576, 0.5347, 0.9045], ["O", 0.3919, 0.2984, 0.8328], ["O", 0.6099, 0.0602, 0.788], ["O", 0.8228, 0.6586, 0.6724], ["Al", 0.4026, 0.9921, 0.7985], ["Hf", 0.0601, 0.8899, 0.7547], ["Hf", 0.3548, 0.4942, 0.7039], ["O", 0.5162, 0.0072, 0.9571], ["Hf", 0.3955, 0.4727, 0.8095], ["O", 0.3821, 0.6635, 0.6748], ["Hf", 0.1488, 0.1344, 0.7028], ["Hf", 0.9735, 0.6575, 0.6945], ["O", 0.066, 0.7166, 0.7378], ["Hf", 0.1662, 0.5121, 0.9322], ["Hf", 0.3449, 0.6295, 0.8667]]}, "definitions": "The barrier for holes is the channel's valence edge less the insulator's, and that for electrons is the insulator's conduction edge less the channel's. By our own rule, the glass's valence edge passes over one filled level for every 20 anions, which in oxides usually puts it 0.2 to 0.7 eV under the highest, and with nitrogen can put it further. Its conduction edge passes over up to as many empty levels that are spread over fewer than ten atoms.", "run_times": ["r²SCAN and HSE06 on the channel's crystal (4 atoms): 11 s on 16 vCPUs (Intel Xeon).", "melt, quench and vibrations of the glass with PET-MAD, 6 runs (103 atoms): 1,560 to 2,195 s each on 4 vCPUs (AMD EPYC).", "r²SCAN relaxation of the glass in the DFT code, 6 runs (103 atoms): 261 to 811 s each on 16 vCPUs (Intel Xeon).", "levels of the glass in the DFT code, once with HSE06 and twice with dielectric-dependent PBE0, 6 runs (103 atoms): 676 to 2,539 s each on 16 vCPUs (Intel Xeon).", "melt and quench of the insulator on the channel with PET-MAD, 10 runs (285 atoms): 1,154 to 3,133 s each on 16 vCPUs (AMD EPYC).", "r²SCAN relaxation of the stack in the DFT code, 10 runs (375 atoms): 382 to 754 s each on 16 vCPUs (Intel Xeon)."]}